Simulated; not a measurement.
{"formula": "MgSiP2", "space_group": "I-42d", "property": "piezoelectric response", "method": {"name": "r²SCAN, from the Berry phases and stresses of strained cells, the Born charges and the vibrations at Γ, at 0 K", "program": "dft", "known_error": "In our tests of r²SCAN on three crystals like wurtzite, d₃₃ was 2 to 20% from the measured one, and a soft crystal's coefficients, or those whose electrons' and atoms' parts largely cancel, can be much further off."}, "notes": ["The coefficients are the independent ones of one domain, in Voigt's notation, with x along a and y in the plane of a and b. e is for a held strain, and d for a free crystal.", "The remaining notes are on the crystal's structure and ground state.", "The gap in r²SCAN is typically 20 to 30% too narrow, by our tests."], "caution": "Some of these results are doubtful; see the notes after them.", "values": {"largest_longitudinal_e_C_per_m2": 0.23, "largest_longitudinal_d_pC_per_N": 2.3, "largest_shear_d_pC_per_N": 7.2, "size_of_hydrostatic_d_pC_per_N": 0.0, "largest_longitudinal_g_mV_m_per_N": 25.9, "largest_thickness_coupling_k2_percent": 0.4, "largest_shear_thickness_coupling_k2_percent": 1.1, "largest_clamped_film_e31f_C_per_m2": 0.31, "largest_harvesting_figure_GPa": 1.1, "e_C_per_m2": {"e14": 0.14, "e36": 0.31}, "d_pC_per_N": {"d14": 2.5, "d36": 7.2}, "elastic_constants_GPa": {"C11": 129, "C12": 54.2, "C13": 66.3, "C33": 89.0, "C44": 56.4, "C66": 43.0}}, "structure": {"cell": {"a": 5.721, "c": 10.195}, "sites": [["Mg", "4a", 0, 0, 0], ["Si", "4b", 0, 0, 0.5], ["P", "8d", 0.2927, 0.25, 0.125]], "relaxed_in": "r²SCAN", "starting_structure": "a calculated one from the Open Quantum Materials Database"}, "ground_state": {"method": "r²SCAN", "program": "dft", "energy_above_hull_meV_per_atom": 0, "magnetic_order": "none"}, "notes_on_the_results": {"notes": ["The longitudinal e is largest in size along (x, y, z) = (0.58, 0.58, 0.58), at +0.23 C/m². Of that, −0.59 comes from the electrons with the atoms held, and +0.82 from the atoms' shifts.", "A plate's most nearly longitudinal thickness vibration has a coupling k² of up to 0.4%, with the plate's normal along (x, y, z) = (0.57, 0.57, 0.60). Along it, the static permittivity with the cell held is 10.1, and the stiffness against stretching is 149 GPa. A shear thickness vibration's k² is up to 1.1%, with the normal along (x, y, z) = (0.73, 0.00, 0.68).", "In a film that its substrate holds in the plane, the transverse coefficient e₃₁,f, which is the charge on its faces for a stretch in the plane, is up to 0.31 C/m² in size, with the film's normal along c. The harvesting figure e₃₁,f²/ε is up to 1.1 GPa, with the normal along c, where the film's relative permittivity is 10.4.", "In size, the largest longitudinal d is 2.3 pC/N, along (x, y, z) = (0.58, 0.58, 0.58). The largest voltage coefficient g of a plate with electrodes on its faces, which is d over the free crystal's permittivity, both along its normal, is 25.9 mV m/N, along (x, y, z) = (0.58, 0.58, 0.57). The largest shear coefficient of any cut is 7.2 pC/N in size, with the field along c, and the shear in the plane normal to the field. The crystal isn't polar, so an equal pressure on all sides gives no polarisation.", "The electrons' and the atoms' parts largely cancel, so e and the figures that follow from it are rough."]}, "run_times": {"this_property": ["r²SCAN DFPT Γ-point phonons, permittivity and Born charges with their ground state (8 atoms, 5×5×5 k-mesh, 6×6×6 k-mesh for the field's response in a reduced basis): 1.7 min on 16 vCPUs (AMD EPYC).", "r²SCAN single point with Berry-phase polarisation, 5 runs (8 atoms, 6×6×6 k-mesh): 10 to 16 s each on 4 vCPUs (AMD EPYC), summing to 68 s.", "Together these used 32 vCPU-minutes."]}}